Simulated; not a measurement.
{"formula": "CaCrO2I", "space_group": "C2/m", "property": "magnetic ground state among collinear orders", "method": {"name": "r²SCAN+U (U = 1 eV on Cr)", "program": "dft", "known_error": "On oxides and halides with a U in our tests, it told rightly whether a magnet has a net moment or is an antiferromagnet in 158 of 184, missed measured ordered moments by 0.3 μB on average, and gave an order to 10 of 11 that really have none. Its competing phases and elements may have used any of our builds. Put on one zero, their energies agreed within 0.13 meV per atom in nine of ten, but about one magnetic run in fifty ended in another state."}, "notes": ["The moments are spins alone, and a site's is that within a sphere whose radius is about 0.4 of its atom's shortest bond.", "The values with spin–orbit coupling rest on a further run, with no atom moved and the spins started along c. All the others leave it out.", "In our tests on oxides, the gap in r²SCAN with a U missed measured ones by 0.5 eV on average, and was about as often too wide as too narrow."], "caution": "Some of these results are doubtful; see the notes after them.", "structure": {"cell": {"a": 9.776, "b": 4.009, "c": 10.952, "beta": 104.19}, "sites": [["Ca", "4i", 0.0654, 0, 0.2104], ["Cr", "4i", 0.3496, 0, 0.9786], ["O", "4i", 0.1751, 0, 0.037], ["O", "4i", 0.4953, 0, 0.8811], ["I", "4i", 0.1863, 0, 0.6606]], "relaxed_in": "r²SCAN+U (U = 1 eV on Cr)", "starting_structure": "a guess, made by putting other elements into a structure that a learned potential had relaxed, and scaling its cell"}, "values": {"magnetic_order": "antiferromagnetic", "kind_of_order_is_decided_in_this_method": true, "net_moment_μB_per_formula_unit": 0.0, "site_moments_μB": {"Cr": [2.31, -2.31]}, "with_spin_orbit": {"sizes_of_spin_moments_μB": {"Cr": 2.31}}, "without_it_on_the_same_k_points": {"sizes_of_spin_moments_μB": {"Cr": 2.31}}, "list_of_orders": [{"order": "the ground state's order (spins opposed in all of the Cr–Cr pairs at 2.90 Å, all at 2.93 Å, none at 4.02 Å and all at 10.18 Å)", "energy_meV_per_magnetic_atom": -19.2}, {"order": "spins opposed in all of the Cr–Cr pairs at 2.90 Å, all at 2.93 Å, none at 4.02 Å and none at 10.18 Å", "energy_meV_per_magnetic_atom": -19.2}, {"order": "spins opposed in all of the Cr–Cr pairs at 2.90 Å, half at 2.93 Å, all at 4.02 Å and half at 10.18 Å", "energy_meV_per_magnetic_atom": -16.3}, {"order": "spins opposed in none of the Cr–Cr pairs at 2.90 Å, all at 2.93 Å, none at 4.02 Å and all at 10.18 Å", "energy_meV_per_magnetic_atom": -13.0}, {"order": "parallel spins", "energy_meV_per_magnetic_atom": 0}]}, "ground_state": {"method": "r²SCAN+U", "program": "dft", "energy_above_hull_meV_per_atom": 124}, "notes_on_the_results": {"notes": ["By their coarse meshes of k-points, the list's energies can be several meV off.", "The crystal's relaxation moved far from the starting structure.", "Spins are opposed in all of the Cr–Cr pairs at 2.86 Å and in all at 2.91 Å. The spins form alternating (1 0 −1) layers, 2.1 Å apart. The pairs that O bridges at over 140° are Cr–O–Cr at 4.01 Å (165°), all parallel.", "This is the lowest state found from 16 collinear starts. The list's distances and energies, per Cr, are from rougher runs with fewer k-points, on the structure relaxed from parallel spins. With the two compared states relaxed and with the full k-points, this state lies 25 meV per Cr below parallel spins. The list leaves out further states, from −13.0 up."]}}